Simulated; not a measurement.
{"formula": "NaCu2(SeO4)2(OH)2", "space_group": "C2/m", "property": "Bader charges", "method": {"name": "r²SCAN, with Bader's analysis of the density", "program": "our DFT code", "known_error": "In our tests on over 100 crystals, our DFT code's and VASP's mean charges of an element differed by 0.01 e in the median, and by about 0.3 e at most, in perchlorates, where our DFT code's match a calculation with all the electrons."}, "notes": ["Sites are numbered by element in the order of the structure's list, and are given only where an element's atoms differ by 0.05 e or more.", "A range is over the atoms of one site, which the magnetic order or its distortion makes unlike.", "A Bader charge is not an oxidation state: in a salt it's usually smaller, and in an alloy it also counts how the atoms share the space.", "Our own script averages the atoms' charges, and gives any maximum of the density on a bond between two like atoms of a non-metal or metalloid to those atoms.", "The remaining notes are on the crystal's structure and ground state.", "r²SCAN can choose the wrong magnetic order, or give one to a crystal that really has none."], "caution": "The crystal's structure or ground state is in some doubt; see the notes after the results.", "values": {"mean_charges_e": {"Na": 0.92, "Cu": 1.35, "H": 0.64, "Se": 2.95, "O": -1.08}, "charges_of_unlike_sites_e": {"Cu": {"from": 1.31, "to": 1.39}, "O1": -1.04, "O2": -1.1, "O3": -1.13, "O4": {"from": -1.09, "to": -1.03}}, "mean_basin_volumes_Å3": {"Na": 9.2, "Cu": 8.9, "H": 1.6, "Se": 8.1, "O": 14.7}}, "structure": {"cell": {"a": 9.377, "b": 6.232, "c": 7.803, "beta": 121.88}, "sites": [["Na", "2a", 0, 0, 0], ["Cu", "4f", 0.25, 0.25, 0.5], ["H", "4i", 0.2112, 0, 0.6981], ["Se", "4i", 0.4151, 0, 0.1946], ["O", "4i", 0.1716, 0, 0.5539], ["O", "4i", 0.276, 0, 0.956], ["O", "4i", 0.3195, 0, 0.3201], ["O", "8j", 0.0364, 0.2812, 0.2493]], "relaxed_in": "r²SCAN", "starting_structure": "a calculated one from the Materials Project"}, "ground_state": {"method": "r²SCAN", "program": "our DFT code", "energy_above_hull_meV_per_atom": 27, "magnetic_order": "antiferromagnetic"}, "notes_on_the_results": {"notes": ["The remaining notes are on the crystal's structure and ground state.", "In its magnetic order, a distortion strains the crystal by up to 1.2% and shifts atoms by up to 0.06 Å, which is averaged out in the structure that is given.", "Without a U, the gap in r²SCAN of a compound with moments on an open d shell can be several times too narrow."]}, "run_times": {"this_property": ["Our DFT code, r²SCAN single point with Bader charges (34 atoms, 288 k-points, spin-polarised): 8.1 min on 16 vCPUs (AMD EPYC)."]}}